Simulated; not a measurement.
{"formula": "Sr3Au8", "space_group": "Immm", "property": "optical response and colour of a metal", "method": {"name": "r²SCAN", "program": "dft", "known_error": "In our tests on 21 metals, its reflectance near 633 nm missed the measured one by 4 percentage points in the median, but by 19 to 28 in copper, TiN and AuAl₂, and in an earlier test by 38 in VN."}, "notes": ["The spectrum is that of independent particles, without local fields or spin–orbit coupling. The free electrons' damping isn't calculated, but taken as 0.1 eV. The transitions between bands are smeared by 0.1 eV, and their lifetimes, which would smooth peaks and dips, are left out.", "A reflectance is a flat surface's at normal incidence, and the colour is that of its mirror reflection in daylight. They and ε are means over polarisations. The film is free-standing and has that mean ε, and the sunlight is AM1.5G. The sphere is far smaller than the wavelength, and a value for a range is a mean over photon energy.", "r²SCAN puts the filled d bands of Au too high, so any transitions from them begin too low, in a true metal by some tenths of an eV.", "The lowest plasmon is taken as the first energy at which ε₁ rises through zero with an ε₂ under 2, or under 5 if that zero is sharp. The strongest peak of energy loss can lie far higher."], "structure": {"cell": {"a": 3.984, "b": 4.59, "c": 29.176}, "sites": [["Sr", "2a", 0, 0, 0], ["Sr", "4j", 0.5, 0, 0.354], ["Au", "4i", 0, 0, 0.2572], ["Au", "4i", 0, 0, 0.4531], ["Au", "4j", 0.5, 0, 0.0966], ["Au", "4j", 0.5, 0, 0.1887]], "relaxed_in": "r²SCAN", "starting_structure": "a calculated one from the Alexandria database"}, "values": {"unscreened_plasma_energy_of_free_electrons_eV": 4.0, "least_unscreened_plasma_energy_over_polarisations_eV": 3.16, "polarisation_of_plasmon_and_onset": "along b", "lowest_plasmon_eV": 7.69, "interband_onset_eV": null, "reflectance_percent": {"450 nm": 39, "550 nm": 47, "633 nm": 56, "650 nm": 57}, "permittivity_at_633_nm": {"ε1": -6.6, "ε2": 9.6}, "interband_ε2": {"0.5 eV": 67, "0.75 eV": 37, "1 eV": 23, "1.25 eV": 20, "1.5 eV": 19, "2 eV": 8.8, "3 eV": 7.1, "5 eV": 4.9}, "plasmonic_quality_−ε1/ε2_at_633_nm": 0.68, "colour_CIELAB": {"L*": 75, "a*": 3, "b*": 10, "C*": 10}, "sunlight_absorbed_by_an_opaque_piece_percent": 43, "daylight_through_a_10_nm_film_percent": 47, "width_of_hyperbolic_range_eV": 0.0, "absorption_of_a_small_sphere_in_water_um2_per_um3": {"400 to 700 nm": 27, "700 to 1350 nm": 8.0}, "mean_interband_ε2_from_800_to_2500_nm": 30}, "ground_state": {"method": "r²SCAN", "program": "dft", "energy_above_hull_meV_per_atom": 32, "magnetic_order": "none"}, "notes_on_the_results": {"notes": ["The free electrons' plasma energy is 4.00 eV (3.2 along a, 4.6 along b and 4.1 along c). The plasmon is given for light polarised along b, where the crystal conducts best. That polarisation's ε₁ first rises through zero at 2.72 eV, but with an ε₂ of 6.8 that is too damped to count as a plasmon. The lowest zero that is sharp, or has little loss, is the plasmon at 7.69 eV. By axis, the lowest plasmons are: none under 8 eV (a zero at 1.78 eV is too damped) along a, 7.69 eV (a zero at 2.72 eV is too damped) along b and 7.64 eV (a zero at 3.35 eV is too damped) along c.", "Up to 8 eV, the mean ε₂ of the transitions between bands has a local peak of 8.2 at 3.6 eV. For light polarised along b, the ε₂ of the transitions between bands is already over 1 at 0.3 eV, the lowest energy that is looked at, so no onset is given. A clear window, in which it stays under 1 just above the plasmon, is looked for only where the plasmon lies under 5 eV.", "At 633 nm, by axis, ε is 1.2 + 6.6i along a, −8.0 + 8.8i along b and −13 + 13i along c. Depending on the polarisation, it reflects 32% along a, 64% along b and 71% along c, a contrast of 39 points.", "The absorption of a small sphere of it in water has no strong, clear peak between 0.5 and 5 eV, but rises to 83 μm² per μm³ by 5 eV. The sphere's plasmon needs ε₁ near −3.5 and a small ε₂.", "From 3.49 eV to 5.75 eV, ε₁ is negative for one polarisation and positive for another, and that is the widest of several such stretches. But to count as hyperbolic it has to be larger in size than ε₂ in both, and no such range is 0.05 eV wide. Within that stretch it comes nearest at 3.73 eV, where ε is 2.4 + 7.7i along a, −2.6 + 8.3i along b and −0.17 + 6.3i along c."]}, "run_times": {"this_property": ["r²SCAN single point with independent-particle optics (11 atoms, 256 k-points, 128-point k-mesh for the optics, 182 bands, k·p interpolation between the k-points): 2.3 min on 4 vCPUs (AMD EPYC)."]}}